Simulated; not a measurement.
{"formula": "CaZnO2", "space_group": "Pna2_1", "property": "quasiparticle band gap", "method": {"name": "G₀W₀ from r²SCAN with the DFT code's correction for the incomplete basis and the self-energy's off-diagonal terms, without phonons or spin–orbit coupling, but for the values that name the coupling", "program": "The DFT code, with the basis correction and the off-diagonal terms from", "known_error": "In our tests on 8 compounds of Zn, G₀W₀ from r²SCAN with the basis correction and the self-energy's diagonal alone missed 4 measured band gaps by 0.3 eV on average (by 11% in the median) and by 0.6 at worst, and was too wide in 3 and too narrow in 1. It lay from 0.13 eV below to 1.20 eV above the 4 measured optical gaps, which excitons can lower, and differed from them by 18% in the median. Spin–orbit coupling was included in those tests. This record also has the off-diagonal terms, which usually narrow the gaps of Zn's oxides. With them and with spin–orbit coupling, in 3 compounds of Zn, G₀W₀ from r²SCAN missed 3 measured band gaps by 0.2 eV on average (by 9% in the median) and by 0.3 at worst, and was too wide in 2 and too narrow in 1."}, "notes": ["For the gap with spin–orbit coupling, each band edge is moved as the coupling moves it in r²SCAN.", "Excitons absorb light below this gap: by some tens of meV in a covalent semiconductor, by up to several tenths of an eV in an oxide, and by 1 to 4 eV where molecular ions or separate groups, such as NO₂⁻ or VO₄³⁻, hold them."], "caution": "The crystal's structure or ground state is in some doubt; see the notes after the results.", "values": {"band_gap_eV": 4.55, "gap_type": "direct", "valence_top_at": "Γ", "conduction_bottom_at": "Γ", "least_direct_gap_eV": 4.55, "numerical_error_eV": 0.25, "quasiparticle_weight_at_valence_top": 0.76, "quasiparticle_weight_at_conduction_bottom": 0.84, "gap_between_the_same_states_in_r²SCAN_eV": 2.72, "gap_between_the_same_states_with_bare_exchange_eV": 12.1, "band_gap_with_spin_orbit_eV": 4.55, "least_direct_gap_with_spin_orbit_eV": 4.55}, "structure": {"cell": {"a": 6.136, "b": 7.158, "c": 5.151}, "sites": [["Ca", "4a", 0.1047, 0.1218, 0], ["Zn", "4a", 0.0729, 0.6293, 0.019], ["O", "4a", 0.047, 0.6073, 0.4016], ["O", "4a", 0.1031, 0.1405, 0.4508]], "relaxed_in": "r²SCAN", "starting_structure": "a calculated one from the Alexandria database"}, "ground_state": {"method": "r²SCAN", "program": "dft", "energy_above_hull_meV_per_atom": 91, "band_gap_eV": 2.72, "magnetic_order": "none"}, "notes_on_the_results": {"notes": ["On 32 k-points, with the screening and the empty bands cut off at 100 eV, G₀W₀'s gap is an unconverged 4.02 eV between the two states that form the edges with the basis correction, but before the bands mix. Extrapolating the mesh, from 16 and 32 points, changes that by −0.01 eV. The DFT code's own correction for the incomplete basis, taken from two further runs on that finer mesh, one without it and one with it and with the program's own choice of bands and screening cutoff, changes it by +0.62 eV. The self-energy's off-diagonal terms, which let the bands mix, are from one more run on that mesh, and change the gap by −0.08 eV. The numerical error is about ±0.25 eV, mostly from the basis. The basis's share of that error isn't measured for this crystal, but is taken as 40% of the correction, and at least 0.25 eV. That of the mixing isn't estimated, and is left out.", "Where r²SCAN mixes Zn's filled 3d levels into the valence top, the off-diagonal terms can undo part of that and raise the top, though no second code has checked by how much.", "The weights Z, the gaps between the same states and any remark on the bands' order are for the states before they mix.", "The compact d levels of Zn converge very slowly with the basis in GW, so where they form a band edge, the gap rests on the DFT code's correction for that basis, and may be off by a few tenths of an eV. Its accuracy isn't established for Zn, where the error may be larger.", "Spin–orbit coupling changes r²SCAN's gap by under 0.02 eV.", "The quasiparticle equation is linearised, but for the off-diagonal terms' effect, which is the difference between its roots with and without them. The weights Z are from the runs without the basis correction.", "The DFT code gives the quasiparticle levels and their correction for the basis, and our own scripts extrapolate them in k-points and interpolate them onto a denser mesh of k-points.", "The remaining notes are on the crystal's structure and ground state.", "Another structure of this formula, one built by analogy with a form of SrZnO₂, in space group Pnma, lies 57 meV per atom below the crystal."]}, "run_times": {"this_property": ["G₀W₀@r²SCAN quasiparticle energies with their ground state (16 atoms, 16 k-points, 582 bands, 100 eV screening cutoff): 97 s on 4 vCPUs (Intel Xeon).", "G₀W₀@r²SCAN quasiparticle energies with their ground state (16 atoms, 32 k-points, 582 bands, 100 eV screening cutoff): 32 s on 16 vCPUs (AMD EPYC).", "r²SCAN single point with band energies (16 atoms, 48 k-points, bands at 7 k-points): 15 s on 4 vCPUs (Intel Xeon).", "G₀W₀@r²SCAN quasiparticle energies without the basis correction, with their ground state (16 atoms, 32 k-points, 582 bands, 100 eV screening cutoff): 3.9 min on 4 vCPUs (Intel Xeon).", "G₀W₀@r²SCAN quasiparticle energies with the basis correction, with their ground state (16 atoms, 32 k-points, 372 bands, 100 eV screening cutoff): 5.1 min on 4 vCPUs (Intel Xeon).", "G₀W₀@r²SCAN quasiparticle energies with the basis correction and off-diagonal terms, with their ground state (16 atoms, 32 k-points, 372 bands, 100 eV screening cutoff): 7.2 min on 4 vCPUs (Intel Xeon).", "r²SCAN+SOC single point with band energies (16 atoms, 48 k-points, with a search for the band edges over many further k-points): 12 s on 16 vCPUs (AMD EPYC).", "Together these used 84 vCPU-minutes."]}}